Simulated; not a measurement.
{"material": "amorphous SiO₂/largely crystalline HfO₂ with an oxide layer of 75% Pm and 25% Lu", "family": "dipole layers between amorphous silica and largely crystalline hafnia", "design": {"dopant": "Pm", "codopant": "Lu", "share": 25}, "added_cations_1e14_per_cm2": {"Lu": 1.81, "Pm": 5.44}, "method": "Learned potentials made this structure. NEP89 quenched the two films, and PET-MAD relaxed them, and then, with every mass set to 25 u, melted the middle of the stack at 5000 K, held it at 3200 K for 4.5 ps, cooled it to 1400 K in 9 ps and then to 100 K, and relaxed it. r²SCAN in our DFT code at 500 eV (PAW, Γ point, dipole correction) then relaxed it for up to 12 steps, towards 0.12 eV/Å. Atoms tagged 0 stayed where the potentials put them, and those tagged 2 moved as one body. The undoped stacks' and crystalline oxides' values were calculated beforehand in our DFT code, with the same PAW files. A threshold shift is the vacuum step of a blank, which is the same stack with a layer of HfO₂, less this stack's. The learned potential is poor for open 4f shells, so it melted La in place of Pm, and only the DFT relaxation tells the two apart. There Pm is trivalent, with its 4f electrons held in the core, so their levels are left out of the gap.", "check_against_measurements": "This method missed its check: for six elements, differences between mean shifts were 0.32 V off, where 0.25 was allowed and predicting no change gives 0.44. That supports a large change's direction, and not its size. The other quantities are unchecked. No measured shift was compared for Lu. No measured shift was compared for Pm.", "limits": "There is no silicon channel, gate metal or fixed charge, and the layer was put at the interface by hand. The potentials have no explicit long-range electrostatics. PET-MAD's energies favour large dipoles more than r²SCAN's do, so it probably exaggerates differences between layers. The slab's free faces can set its gap. The melt's height is fixed by an assumed volume for each oxide, which the added thickness mostly repeats.", "note": "This is one small glass. Its step scatters from glass to glass by 0.6 to 1.2 V, depending on the layer, so only the mean of many is a prediction. A state's shares are as our DFT code divides it among the atoms, and another division would give other shares.", "caution": "Some of these results are doubtful; see the notes after them.", "zero_of_the_shifts": "The blank only adds HfO₂ to HfO₂, which should shift nothing, yet its vacuum step lies 0.26 ± 0.05 V from that of the stack with no layer, for an unknown cause. So the zero of these shifts is unsure by about that much, and those from the blank were mostly more negative than the measured ones.", "threshold_shift_of_all_cells_V": {"mean": -0.465, "standard_error": 0.071, "cells": 128, "mean_from_the_stack_with_no_layer": -0.201}, "r2SCAN": {"vacuum_step_hafnia_less_silica_eV": -0.28, "slab_gap_eV": 4.19, "highest_filled_state_shares": {"O": 0.91, "Si": 0.01, "Hf": 0.01, "Pm": 0.02, "Lu": 0.05}, "lowest_empty_state_shares": {"O": 0.64, "Si": 0.13, "Hf": 0.06, "Pm": 0.14, "Lu": 0.03}, "threshold_shift_V": -1.347, "largest_force_left_eV_per_angstrom": 0.287, "dopants": {"Lu": {"effective_coordination_number": 5.41, "oxygen_bond_angstrom": 2.199, "share_of_its_oxygens_on_Si": 0.55, "share_of_its_oxygens_on_Hf": 0.55}, "Pm": {"effective_coordination_number": 5.23, "oxygen_bond_angstrom": 2.362, "share_of_its_oxygens_on_Si": 0.62, "share_of_its_oxygens_on_Hf": 0.46}}, "Si_O_Si_bridges": 39, "oxygens_on_one_Si": 18, "O_O_bonds": 0}, "structure_from_the_learned_potentials": {"cell_angstrom": [10.5, 10.5, 29.0], "elements": "O O O Si O Si Si Si O O O O O O Si O Si Si O O O O O O Si O Si O O Si Si Si O Si O O O Si Si O O O O O O O O Si O O O Si O Si O O O O O O Si O Si O Si O Si O Si O Si O O O O O O O Hf O O O O O O Hf Hf Hf O Hf O Hf O O Hf O O O O O O O O O O Hf O O Hf O O O O Hf O Hf Hf O O O O Hf O Hf O O Hf O O O Hf Hf O O Hf Hf Hf Hf O Hf Hf O O Hf O Pm O O O O Lu Pm O O Lu O O O O O Pm Pm Pm Pm", "tags": "10100011111111100111100011000101010111110011101110101110000000100111000011211211212212221111122212121121122211221111222221211221111121222221222111111111111111111111", "positions_angstrom": [[10.131, 9.081, 13.052], [4.009, 0.845, 5.637], [2.811, 1.045, 10.008], [4.506, 9.771, 5.752], [3.148, 3.468, 6.104], [2.521, 4.906, 6.701], [3.206, 4.957, 9.63], [9.254, 2.938, 9.124], [5.964, 9.673, 18.182], [9.818, 5.938, 11.088], [10.345, 3.138, 12.663], [9.685, 0.768, 11.754], [1.81, 6.483, 12.181], [0.603, 6.895, 17.986], [4.12, 2.073, 15.454], [4.399, 2.02, 7.997], [7.486, 9.611, 5.943], [4.029, 2.015, 9.585], [9.718, 1.284, 16.586], [5.276, 1.613, 10.577], [6.5, 0.06, 12.289], [7.993, 0.663, 5.802], [10.472, 0.589, 6.187], [8.596, 8.468, 5.529], [5.442, 0.028, 11.104], [7.093, 5.996, 10.478], [9.773, 7.464, 6.085], [3.448, 8.718, 5.041], [9.188, 4.302, 8.214], [2.534, 0.31, 11.452], [3.411, 1.947, 6.7], [8.268, 6.02, 11.687], [0.634, 7.739, 5.196], [9.846, 2.352, 11.375], [2.069, 1.305, 7.358], [3.972, 10.058, 11.703], [8.118, 7.382, 12.518], [10.232, 9.739, 11.583], [0.901, 6.331, 10.862], [8.41, 2.846, 10.569], [2.666, 6.396, 5.993], [0.243, 10.16, 8.582], [9.503, 8.939, 10.351], [1.673, 5.087, 10.098], [3.647, 3.483, 10.099], [9.349, 5.873, 6.012], [5.82, 9.791, 9.707], [9.834, 8.399, 14.544], [1.019, 7.551, 9.76], [8.902, 1.745, 8.08], [2.081, 1.279, 12.653], [9.834, 4.478, 6.726], [5.418, 7.671, 11.611], [9.707, 4.506, 18.613], [0.153, 2.602, 9.942], [1.863, 9.152, 6.881], [10.144, 7.732, 7.662], [6.03, 9.548, 5.17], [9.42, 3.087, 5.921], [0.948, 4.583, 6.875], [9.185, 1.55, 6.48], [3.348, 5.159, 8.058], [5.689, 6.812, 10.25], [7.209, 9.273, 7.506], [2.166, 7.961, 5.767], [4.48, 4.527, 12.696], [10.474, 8.582, 9.047], [7.961, 4.788, 12.706], [1.078, 0.036, 7.242], [4.611, 9.432, 7.35], [5.838, 8.989, 8.304], [5.655, 7.423, 8.693], [0.697, 0.942, 20.345], [4.268, 5.957, 10.328], [1.681, 4.414, 23.907], [6.565, 1.969, 18.099], [5.346, 6.721, 14.574], [4.12, 0.905, 23.957], [9.954, 1.016, 18.65], [1.033, 3.488, 15.015], [1.716, 2.667, 21.95], [3.407, 9.889, 18.259], [1.68, 0.914, 23.903], [6.933, 7.908, 23.908], [1.043, 2.388, 18.306], [5.558, 4.408, 22.434], [0.31, 4.41, 22.431], [8.226, 6.157, 23.531], [0.241, 4.74, 19.901], [7.226, 2.541, 19.859], [5.609, 6.398, 17.968], [1.879, 6.064, 19.613], [2.804, 5.934, 14.735], [4.123, 4.407, 23.958], [5.557, 0.906, 22.435], [9.371, 0.91, 23.959], [2.567, 5.336, 17.481], [1.718, 9.658, 21.949], [8.445, 0.868, 20.106], [9.374, 4.409, 23.957], [7.708, 2.588, 14.619], [2.879, 4.477, 20.128], [9.689, 2.662, 22.141], [3.578, 7.623, 16.675], [3.532, 2.613, 18.243], [8.224, 9.656, 23.533], [9.694, 9.662, 22.144], [4.441, 2.656, 22.144], [7.223, 9.705, 19.792], [8.441, 9.134, 14.998], [6.968, 6.159, 21.948], [9.692, 6.159, 22.138], [0.633, 9.78, 18.438], [4.342, 5.845, 16.082], [8.531, 5.645, 18.652], [1.942, 3.508, 16.867], [8.223, 2.659, 23.534], [4.443, 9.656, 22.141], [6.969, 9.653, 21.95], [6.932, 4.411, 23.904], [1.682, 7.907, 23.901], [4.671, 0.995, 18.481], [1.719, 6.155, 21.945], [9.855, 8.183, 18.771], [0.547, 7.958, 20.345], [4.443, 6.156, 22.141], [0.307, 0.912, 22.434], [5.856, 0.909, 20.282], [3.023, 7.779, 19.672], [6.273, 4.37, 20.203], [2.074, 9.724, 19.849], [2.267, 2.577, 19.91], [9.374, 7.907, 23.954], [8.205, 7.894, 19.91], [0.31, 7.908, 22.429], [5.561, 7.906, 22.434], [2.974, 6.156, 23.53], [2.973, 2.658, 23.532], [4.123, 7.906, 23.958], [6.85, 6.226, 19.655], [2.974, 9.655, 23.532], [6.966, 2.657, 21.951], [6.93, 0.907, 23.904], [4.545, 8.178, 18.376], [10.019, 6.804, 14.812], [2.456, 3.576, 13.13], [8.634, 9.804, 18.194], [2.563, 1.623, 15.764], [4.498, 2.067, 13.893], [3.285, 0.888, 20.195], [3.901, 6.487, 12.838], [7.459, 0.813, 16.217], [1.325, 9.762, 11.245], [10.399, 4.423, 17.141], [1.482, 7.054, 16.07], [0.628, 9.0, 15.399], [5.713, 7.943, 20.215], [4.006, 3.706, 15.847], [8.998, 3.055, 18.955], [5.036, 1.069, 16.313], [6.612, 8.507, 13.558], [0.642, 0.83, 14.823], [6.328, 2.977, 12.715], [9.34, 4.302, 14.669]]}, "structure_after_r2SCAN": {"cell_angstrom": [10.5, 10.5, 29.0], "elements": "O O O Si O Si Si Si O O O O O O Si O Si Si O O O O O O Si O Si O O Si Si Si O Si O O O Si Si O O O O O O O O Si O O O Si O Si O O O O O O Si O Si O Si O Si O Si O Si O O O O O O O Hf O O O O O O Hf Hf Hf O Hf O Hf O O Hf O O O O O O O O O O Hf O O Hf O O O O Hf O Hf Hf O O O O Hf O Hf O O Hf O O O Hf Hf O O Hf Hf Hf Hf O Hf Hf O O Hf O Pm O O O O Lu Pm O O Lu O O O O O Pm Pm Pm Pm", "tags": "10100011111111100111100011000101010111110011101110101110000000100111000011211211212212221111122212121121122211221111222221211221111121222221222111111111111111111111", "positions_angstrom": [[10.319, 9.318, 13.116], [4.009, 0.845, 5.637], [2.818, 1.215, 10.131], [4.506, 9.771, 5.752], [3.148, 3.468, 6.104], [2.521, 4.906, 6.701], [3.288, 5.019, 9.638], [9.242, 2.946, 9.099], [6.366, 10.358, 17.588], [9.899, 6.008, 10.925], [10.446, 3.148, 12.484], [9.71, 0.749, 11.564], [1.788, 6.732, 12.14], [0.996, 7.455, 17.721], [4.464, 2.484, 14.966], [4.399, 2.02, 7.997], [7.486, 9.611, 5.943], [4.088, 2.061, 9.587], [9.959, 2.033, 15.873], [5.363, 1.664, 10.523], [6.602, 0.096, 12.204], [7.993, 0.663, 5.802], [10.472, 0.589, 6.187], [8.596, 8.468, 5.529], [5.515, 0.088, 11.066], [7.154, 6.031, 10.461], [9.773, 7.464, 6.085], [3.448, 8.718, 5.041], [9.188, 4.302, 8.214], [2.593, 0.303, 11.49], [3.411, 1.947, 6.7], [8.4, 6.174, 11.609], [0.634, 7.739, 5.196], [9.863, 2.323, 11.277], [2.069, 1.305, 7.358], [4.051, 10.103, 11.671], [8.296, 7.585, 12.336], [10.335, 9.76, 11.559], [0.977, 6.416, 10.814], [8.401, 2.854, 10.541], [2.666, 6.396, 5.993], [0.243, 10.16, 8.582], [9.642, 8.861, 10.375], [1.795, 5.072, 10.245], [3.8, 3.56, 10.065], [9.349, 5.873, 6.012], [5.828, 9.848, 9.657], [9.744, 8.565, 14.477], [1.173, 7.526, 9.607], [8.902, 1.745, 8.08], [2.098, 1.161, 12.762], [9.834, 4.478, 6.726], [5.504, 7.79, 11.515], [10.178, 5.255, 18.042], [0.16, 2.621, 9.852], [1.863, 9.152, 6.881], [10.144, 7.732, 7.662], [6.03, 9.548, 5.17], [9.42, 3.087, 5.921], [0.948, 4.583, 6.875], [9.185, 1.55, 6.48], [3.348, 5.159, 8.058], [5.755, 6.857, 10.234], [7.209, 9.273, 7.506], [2.166, 7.961, 5.767], [4.488, 4.706, 12.457], [10.551, 8.565, 9.029], [8.137, 4.966, 12.643], [1.078, 0.036, 7.242], [4.611, 9.432, 7.35], [5.838, 8.989, 8.304], [5.655, 7.423, 8.693], [1.026, 1.701, 19.695], [4.302, 6.076, 10.264], [2.034, 5.219, 23.262], [6.955, 2.66, 17.458], [5.467, 7.003, 14.263], [4.473, 1.71, 23.311], [10.264, 1.859, 18.061], [1.384, 3.832, 14.494], [2.07, 3.472, 21.305], [3.786, 10.59, 17.673], [2.033, 1.719, 23.258], [7.286, 8.713, 23.262], [1.427, 3.094, 17.656], [5.911, 5.213, 21.788], [0.663, 5.216, 21.786], [8.579, 6.962, 22.886], [0.73, 5.33, 19.35], [7.577, 3.323, 19.197], [5.973, 7.068, 17.456], [2.405, 6.707, 19.114], [2.975, 6.136, 14.621], [4.476, 5.212, 23.312], [5.911, 1.711, 21.789], [9.724, 1.715, 23.314], [2.93, 5.82, 17.184], [2.072, 10.464, 21.304], [8.8, 1.679, 19.53], [9.727, 5.214, 23.312], [7.724, 2.754, 14.142], [3.407, 5.166, 19.71], [10.042, 3.467, 21.496], [3.824, 8.137, 16.276], [3.965, 3.331, 17.719], [8.577, 10.462, 22.887], [10.047, 10.467, 21.498], [4.794, 3.462, 21.498], [7.63, 10.457, 19.183], [8.347, 9.308, 14.85], [7.321, 6.964, 21.303], [10.045, 6.964, 21.493], [1.081, 10.705, 17.581], [4.619, 6.329, 15.902], [8.956, 6.318, 18.108], [2.415, 4.055, 16.21], [8.576, 3.464, 22.889], [4.796, 10.461, 21.496], [7.322, 10.458, 21.305], [7.286, 5.216, 23.259], [2.035, 8.712, 23.256], [5.048, 1.693, 17.926], [2.072, 6.96, 21.3], [10.318, 9.031, 17.952], [0.816, 9.076, 19.661], [4.796, 6.962, 21.496], [0.66, 1.717, 21.788], [6.224, 1.695, 19.661], [3.39, 8.519, 19.165], [6.665, 5.151, 19.567], [2.387, 10.506, 19.204], [2.647, 3.347, 19.298], [9.727, 8.712, 23.308], [8.644, 8.68, 19.082], [0.663, 8.713, 21.784], [5.914, 8.711, 21.789], [3.327, 6.961, 22.884], [3.326, 3.463, 22.887], [4.476, 8.711, 23.312], [7.293, 6.992, 19.058], [3.327, 10.46, 22.886], [7.319, 3.462, 21.306], [7.283, 1.712, 23.259], [4.869, 8.884, 17.822], [9.977, 6.976, 14.574], [2.545, 3.49, 12.642], [9.016, 10.692, 17.577], [2.954, 2.065, 15.472], [4.593, 2.293, 13.386], [3.62, 1.629, 19.607], [3.909, 6.634, 12.713], [7.707, 1.131, 15.751], [1.418, 9.756, 11.157], [10.86, 5.19, 16.537], [1.407, 7.027, 15.705], [0.36, 9.106, 15.612], [6.141, 8.716, 19.609], [4.457, 4.104, 15.35], [9.394, 3.812, 18.277], [5.416, 1.5, 15.786], [6.715, 8.62, 13.343], [1.148, 0.84, 15.029], [6.431, 3.337, 12.39], [9.559, 4.172, 14.41]]}, "notes_on_the_results": {"known_limit": "Where our DFT code holds a lanthanide's 4f shell in the core, it uses pslibrary's PAW files with an added f projector. That projector was set by agreement with VASP, so a repeat in VASP isn't wholly independent. "}, "run_times": ["melt and quench of 2 cells with the learned potential PET-MAD, 64 runs (164 atoms): 3,929 to 6,379 s each on 4 vCPUs (AMD EPYC).", "r²SCAN relaxation in our DFT code, 128 runs (164 atoms): 197 to 1,053 s each on 16 vCPUs (AMD EPYC, Intel Xeon).", "HSE06 single point in our DFT code, 4 runs (164 atoms): 778 to 956 s each on 16 vCPUs (AMD EPYC, Intel Xeon)."]}